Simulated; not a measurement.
{"material": "amorphous Co₅₄Zr₂₀Fe₁₉B₇", "nominal_atomic_percent": {"B": 7.0, "Co": 54.0, "Fe": 19.0, "Zr": 20.0}, "how_its_cells_were_made": "The learned potential PET-OMat-S 1.0 cooled 4 melts of about 100 atoms (starting temperature 3300 to 3500 K) at 90 to 96 K/ps, with its pressure corrected to DFT's, to 45% of their starting temperature, and then to 300 K in a few ps. VASP, in r²SCAN at one k-point, with collinear spin from a ferromagnetic start, then relaxed each glass's atoms and volume at 0 K. So fast a quench leaves more disorder than a real glass has, and the composition may really crystallise or unmix.", "cell": "Number 3 of 4. One cell's values scatter about the glass's.", "atoms_in_the_cell": {"B": 7, "Co": 53, "Fe": 19, "Zr": 20}, "structure": {"method": "A learned potential's quench, relaxed in r²SCAN by VASP.", "cubic_cell_side_angstrom": 10.884, "positions_angstrom": {"B": [[9.15, 0.4, 2.27], [4.53, 2.61, 3.97], [4.99, 4.95, 5.59], [7.19, 0.01, 5.09], [2.87, 0.37, 7.67], [7.68, 7.94, 6.69], [2.89, 10.63, 4.11]], "Co": [[2.06, 8.86, 3.76], [0.88, 9.91, 7.97], [3.44, 6.35, 8.9], [7.61, 7.12, 8.56], [10.19, 9.78, 1.36], [6.42, 8.92, 5.05], [3.89, 0.85, 2.78], [0.93, 2.87, 0.42], [5.29, 4.48, 0.13], [5.85, 3.34, 8.73], [10.78, 5.01, 10.83], [5.55, 8.14, 9.4], [6.88, 7.41, 2.79], [8.68, 9.42, 5.47], [7.21, 4.26, 1.44], [9.48, 7.03, 6.85], [3.26, 6.96, 3.22], [1.09, 0.93, 4.51], [10.47, 0.06, 6.06], [0.15, 4.36, 2.28], [1.59, 5.42, 3.84], [3.61, 1.96, 0.55], [6.3, 1.15, 8.24], [9.78, 5.09, 8.08], [4.08, 4.66, 3.73], [4.41, 4.66, 7.47], [9.39, 9.29, 7.77], [5.23, 5.94, 2.03], [3.8, 8.65, 5.39], [8.16, 2.63, 8.27], [0.37, 3.25, 4.44], [1.4, 8.99, 10.48], [5.61, 5.8, 9.15], [3.87, 10.32, 0.29], [6.03, 1.1, 3.8], [1.6, 6.73, 10.24], [5.29, 6.76, 4.53], [3.57, 1.32, 5.15], [7.92, 10.7, 0.69], [5.73, 0.51, 1.33], [10.65, 1.68, 2.49], [10.18, 0.93, 8.28], [1.42, 1.54, 6.92], [7.85, 8.94, 9.99], [8.19, 0.57, 6.82], [6.2, 8.95, 0.94], [8.2, 0.35, 9.29], [10.21, 2.97, 9.44], [0.54, 5.4, 6.31], [9.35, 3.38, 0.98], [8.8, 1.02, 4.33], [7.72, 6.98, 4.96], [4.21, 0.96, 9.31]], "Fe": [[6.99, 9.53, 7.8], [7.6, 10.05, 3.05], [6.63, 2.09, 10.67], [6.8, 6.74, 0.22], [2.17, 10.23, 6.04], [0.92, 7.3, 8.01], [7.64, 1.87, 2.15], [3.71, 3.51, 9.63], [5.93, 10.41, 9.92], [9.01, 5.79, 1.63], [8.54, 8.21, 1.23], [5.2, 2.99, 2.01], [10.44, 10.2, 3.66], [9.85, 1.24, 0.23], [10.24, 10.01, 9.91], [3.74, 2.26, 7.55], [5.46, 7.53, 6.95], [9.12, 8.16, 3.48], [9.11, 3.26, 3.44]], "Zr": [[2.27, 2.68, 2.76], [0.6, 7.36, 2.02], [6.25, 2.49, 5.97], [5.02, 10.67, 6.42], [9.79, 2.84, 6.37], [1.74, 10.55, 1.79], [0.36, 8.31, 5.51], [7.98, 4.6, 9.92], [3.8, 7.68, 0.52], [7.25, 5.23, 6.87], [2.73, 3.6, 5.6], [1.39, 4.34, 8.56], [2.63, 4.93, 0.97], [2.93, 6.48, 6.12], [3.28, 9.03, 8.53], [1.62, 1.01, 9.68], [9.85, 5.66, 4.45], [6.75, 4.62, 3.86], [9.87, 7.26, 9.91], [4.76, 9.3, 3.06]]}}, "density": {"method": "The volume that VASP's r²SCAN gave after the learned potential's quench.", "known_error": "Against 31 measured amorphous metals it was 3% high on average, and its root-mean-square error in a change was 9%.", "g_per_cm3": 7.84}}